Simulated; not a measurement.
{"formula": "K2NaOI", "space_group": "P4/mmm", "property": "orbital make-up of the electronic states", "method": {"name": "r²SCAN+rVV10, with Löwdin's projections of the states", "program": "our DFT code", "known_error": "In our tests on 61 crystals, our DFT code and VASP agreed within 0.05 eV on a centre and 1 point on a share nine times in ten, but another choice of orbitals often changes a share by 10 to 60% of itself, and typically moves a centre by 0.1 eV, or by 0.3 for an early metal's d and 0.7 for a metal's p."}, "notes": ["Our DFT code projects the states on free atoms' orbitals, made orthogonal by Löwdin's method, and our own script averages over energy, so counts and shares are approximate.", "A shell's centre is the mean energy of the middle 80% of its filled states, over all its element's atoms, and its marks are the means around their 10% and 90% points. Its count includes its share of the bonds, so a formally empty shell has one too.", "What a shell has below the lowest energy that is counted, as in the 2s bands of N, O and F, is left out, so its count can be short.", "Energies are from the valence-band top, and states are counted down to −12 eV, or −17 for K 3p. A shell may have gaps between its marks, so its centre is a mean and needn't be a level. Weight in a distant band can pull a mark far out, and the centre too.", "The shares of the highest filled and the lowest empty state are means over any states that are degenerate with them. Those within 0.3 eV can differ, since a flatter band nearby can outweigh that state.", "These states are calculated without spin–orbit coupling, which would split I 5p.", "The remaining notes are on the crystal's structure and ground state.", "The gap in r²SCAN+rVV10 is typically 20 to 30% too narrow, by our tests."], "caution": "Some of these results are doubtful; see the notes after them.", "structure": {"cell": {"a": 5.367, "c": 4.562}, "sites": [["K", "2e", 0, 0.5, 0.5], ["Na", "1a", 0, 0, 0], ["O", "1b", 0, 0, 0.5], ["I", "1c", 0.5, 0.5, 0]], "relaxed_in": "r²SCAN+rVV10", "starting_structure": "a calculated one from the Alexandria database"}, "values": {"filled_shells": {"K 3p": {"electrons_per_atom": 6.0, "centre_eV": -13.64, "lower_mark_eV": -14.0, "upper_mark_eV": -13.2}, "O 2p": {"electrons_per_atom": 5.4, "centre_eV": -0.47, "lower_mark_eV": -0.8, "upper_mark_eV": -0.1}, "I 5p": {"electrons_per_atom": 5.6, "centre_eV": -3.43, "lower_mark_eV": -3.8, "upper_mark_eV": -3.0}}, "shares_within_0.3_eV_of_the_valence_band_top_percent": {"O 2p": 93, "the rest": 7}, "shares_within_0.3_eV_of_the_conduction_band_bottom_percent": {"O 2p": 2, "I 5p": 1, "the rest": 96}, "shares_of_the_highest_filled_state_percent": {"O 2p": 94, "I 5p": 1, "the rest": 5}, "shares_of_the_lowest_empty_state_percent": {"the rest": 100}}, "ground_state": {"method": "r²SCAN+rVV10", "program": "our DFT code", "energy_above_hull_meV_per_atom": 49, "magnetic_order": "none"}, "notes_on_the_results": {"notes": ["The highest energy at which K 3p holds most of the states is −13.01 eV, with no empty range between that and the next filled states.", "The rest of the states lies in shells that aren't named, such as most elements' outer s, or in no orbital, as between the atoms. At the conduction-band bottom it is so large that the named shells are a poor description. Most metals' empty p shells aren't projected on, so their neighbours' counts and shares take in part of that weight."]}, "run_times": {"this_property": ["Our DFT code, r²SCAN+rVV10 single point with density of states (5 atoms, 150 k-points, 1,452-point k-mesh for the density of states): 35 s on 4 vCPUs (Intel Xeon)."]}}